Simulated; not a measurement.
{"series": "Responses to fields and strains: Fluorite oxides with 2 Si on cation sites, in a cell of 32 formula units, as a (111) film at -3% strain", "what_changes": "the host", "about": "These values are gathered from the members' own records, and the series may have further members that aren't given here. A pair of members is compared in the methods that have both. The methods disagree on it if two put it in opposite orders, each by more than any stated margin, and it's otherwise too close to tell if one is within that margin. Signs are counted likewise. A percentage is null where the mean size is within the margin. Agreement between methods doesn't show that they're right.", "quantities": [{"quantity": "the tetragonal phase's static permittivity normal to the film, with its fourfold axis at about 55° to the film's normal", "methods_and_checks": ["DFT, for one domain at 0 K, from structures that the learned potential PET-MAD proposed. Each functional has its own relaxations. Against measurements, the static permittivity of stress-free cells in r²SCAN+rVV10 had errors of −31 to +145% (8 values) in HfO2 and its alloys and −11 to +27% (6 values) in ZrO2 and its alloys."], "members": [{"member": "Hf0.5Zr0.5O2", "note": "In every method the tetragonal cell has distorted with the cell's own period, and only 17 to 33% of the Hf and Zr that could have eight bonds keep them. That can halve its permittivity.", "r²SCAN+rVV10": 21.4, "r²SCAN": 20.8, "PBEsol": 21.9, "LDA": 23.3}, {"member": "HfO2", "note": "In every method the tetragonal cell has distorted with the cell's own period, and only 13 to 20% of the Hf and Zr that could have eight bonds keep them. That can halve its permittivity.", "r²SCAN+rVV10": 19.3, "r²SCAN": 18.8, "PBEsol": 19.9, "LDA": 20.8}, {"member": "ZrO2", "note": "In every method the tetragonal cell has distorted with the cell's own period, and only 60 to 73% of the Hf and Zr that could have eight bonds keep them. That can halve its permittivity.", "r²SCAN+rVV10": 34.3, "r²SCAN": 31.2, "PBEsol": 33.7, "LDA": 38.5}], "agreement": {"margin": 0.3, "all methods": {"on_each_member's_sign": {"agree": 3, "disagree": 0}, "on_each_pair's_order": {"agree": 3, "disagree": 0}}, "r²SCAN against r²SCAN+rVV10": {"on_each_member's_sign": {"agree": 3, "disagree": 0}, "on_each_pair's_order": {"agree": 3, "disagree": 0}, "mean_difference": -1.4, "mean_absolute_difference_as_percent_of_the_mean_size": 5.6, "mean_absolute_difference_in_changes_between_members_as_percent_of_their_mean_size": 17.3}, "PBEsol against r²SCAN+rVV10": {"on_each_member's_sign": {"agree": 3, "disagree": 0}, "on_each_pair's_order": {"agree": 3, "disagree": 0}, "mean_difference": 0.167, "mean_absolute_difference_as_percent_of_the_mean_size": 2.3, "mean_absolute_difference_in_changes_between_members_as_percent_of_their_mean_size": 8.0}, "LDA against r²SCAN+rVV10": {"on_each_member's_sign": {"agree": 3, "disagree": 0}, "on_each_pair's_order": {"agree": 3, "disagree": 0}, "mean_difference": 2.53, "mean_absolute_difference_as_percent_of_the_mean_size": 10.1, "mean_absolute_difference_in_changes_between_members_as_percent_of_their_mean_size": 18.0}}}, {"quantity": "the monoclinic phase's static permittivity normal to the film, with its long axis (when stress-free) at about 55° to the film's normal, its twofold axis at about 55° to the film's normal and the normal within its acute angle", "methods_and_checks": ["DFT, for one domain at 0 K, from structures that the learned potential PET-MAD proposed. Each functional has its own relaxations. Against measurements, the static permittivity of stress-free cells in r²SCAN+rVV10 had errors of −31 to +145% (8 values) in HfO2 and its alloys and −11 to +27% (6 values) in ZrO2 and its alloys."], "members": [{"member": "Hf0.5Zr0.5O2", "note": "In every method the monoclinic cell lies 38 to 43% of the way from the pure phase to the tetragonal phase, so its permittivity can be far from an undistorted one's.", "r²SCAN+rVV10": 19.5, "r²SCAN": 19.6, "PBEsol": 20.1}, {"member": "HfO2", "note": "In every method the monoclinic cell lies 35 to 41% of the way from the pure phase to the tetragonal phase, so its permittivity can be far from an undistorted one's.", "r²SCAN+rVV10": 18.4, "r²SCAN": 18.7, "PBEsol": 19.2, "LDA": 18.5}], "agreement": {"margin": 0.2, "all methods": {"on_each_member's_sign": {"agree": 2, "disagree": 0}, "on_each_pair's_order": {"agree": 1, "disagree": 0}}, "r²SCAN against r²SCAN+rVV10": {"on_each_member's_sign": {"agree": 2, "disagree": 0}, "on_each_pair's_order": {"agree": 1, "disagree": 0}, "mean_difference": 0.2, "mean_absolute_difference_as_percent_of_the_mean_size": 1.1, "mean_absolute_difference_in_changes_between_members_as_percent_of_their_mean_size": 18.2}, "PBEsol against r²SCAN+rVV10": {"on_each_member's_sign": {"agree": 2, "disagree": 0}, "on_each_pair's_order": {"agree": 1, "disagree": 0}, "mean_difference": 0.7, "mean_absolute_difference_as_percent_of_the_mean_size": 3.7, "mean_absolute_difference_in_changes_between_members_as_percent_of_their_mean_size": 18.2}}}]}